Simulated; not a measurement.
{"formula": "Mg(AsF6)2", "space_group": "P-1", "property": "electric field gradients and quadrupole couplings", "method": {"name": "r²SCAN+rVV10", "program": "dft", "known_error": "In our tests on 74 crystals, 83 quadrupole couplings of various elements lay typically 10% from the measured ones, and within 25% four times in five, though small ones can be far off."}, "notes": ["The gradients are for atoms at rest. Vzz is the tensor's principal value of largest size. A coupling is the size of eQVzz/h, for the isotope's tabulated quadrupole moment Q (Stone, IAEA, INDC(NDS)-0833, 2021). A site's number counts its element's sites in the structure's order.", "The remaining notes are on the crystal's structure and ground state.", "The gap of a halide in r²SCAN+rVV10 is typically 25 to 35% too narrow, by our tests."], "caution": "Some of these results are doubtful; see the notes after them.", "values": {"sites": {"Mg": {"Vzz_1e21_V_per_m2": -0.33, "asymmetry": 0.91, "isotope": "25Mg", "quadrupole_coupling_size_MHz": 1.57, "highest_NQR_line_MHz": 0.421}, "As": {"Vzz_1e21_V_per_m2": 3.56, "asymmetry": 0.17, "Vzz_axis": "at 60° to its shortest bond (to F)", "isotope": "75As", "quadrupole_coupling_size_MHz": 26.8, "highest_NQR_line_MHz": 13.5}, "F1": {"Vzz_1e21_V_per_m2": 22.3, "asymmetry": 0.0}, "F2": {"Vzz_1e21_V_per_m2": 18.7, "asymmetry": 0.12}, "F3": {"Vzz_1e21_V_per_m2": 19.3, "asymmetry": 0.1}, "F4": {"Vzz_1e21_V_per_m2": 21.4, "asymmetry": 0.01}, "F5": {"Vzz_1e21_V_per_m2": 17.8, "asymmetry": 0.16}, "F6": {"Vzz_1e21_V_per_m2": 21.6, "asymmetry": 0.01}}}, "structure": {"cell": {"a": 4.818, "b": 5.165, "c": 8.346, "alpha": 74.37, "beta": 89.49, "gamma": 62.41}, "sites": [["Mg", "1a", 0, 0, 0], ["As", "2i", 0.2638, 0.5054, 0.7395], ["F", "2i", 0.0197, 0.2743, 0.427], ["F", "2i", 0.0168, 0.7229, 0.8689], ["F", "2i", 0.0825, 0.2668, 0.8056], ["F", "2i", 0.4407, 0.7292, 0.7091], ["F", "2i", 0.4651, 0.7361, 0.0679], ["F", "2i", 0.4865, 0.7393, 0.3595]], "relaxed_in": "r²SCAN+rVV10", "starting_structure": "a guess, made by putting other elements into another crystal's structure, and relaxing or resizing it with learned potentials"}, "ground_state": {"method": "r²SCAN+rVV10", "program": "dft", "energy_above_hull_meV_per_atom": 0, "magnetic_order": "none"}, "notes_on_the_results": {"notes": ["By Löwdin's projections, As's p orbital along the axis of Vzz holds 0.55 electrons, and the two across it 0.56 each on average. These counts move charge from anions to cations, so they compare only between sites with like neighbours, and to about 0.03 electron. In our tests an imbalance of under 0.2 electron followed the gradient poorly.", "Where the asymmetry is near 1, Vzz's sign and axis say little."]}, "run_times": {"this_property": ["r²SCAN+rVV10 single point with electric field gradients (15 atoms, 224 k-points): 7 s on 16 vCPUs (AMD EPYC).", "r²SCAN+rVV10 single point (15 atoms, 224 k-points): 8 s on 16 vCPUs (AMD EPYC).", "Together these used 4.0 vCPU-minutes."]}}